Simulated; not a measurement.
{"formula": "LiSrInAs2", "space_group": "C2/m", "property": "band gap", "method": {"name": "HSE06, without phonons or spin–orbit coupling, but for the values that name the coupling", "program": "dft", "known_error": "In our tests on 27 semiconductors to which it gave under 1 eV, HSE06 missed the measured gap by 0.2 eV on average."}, "values": {"band_gap_eV": 0.75, "gap_type": "direct", "valence_top_at": "Γ", "conduction_bottom_at": "Γ", "least_direct_gap_eV": 0.75, "band_gap_with_spin_orbit_eV": 0.72}, "structure": {"cell": {"a": 13.321, "b": 4.331, "c": 9.073, "beta": 98.43}, "sites": [["Li", "4i", 0.1761, 0, 0.0601], ["Sr", "4i", 0.1653, 0, 0.6813], ["In", "4i", 0.4388, 0, 0.8121], ["As", "4i", 0.1373, 0, 0.3386], ["As", "4i", 0.3685, 0, 0.0841]], "relaxed_in": "r²SCAN+rVV10", "starting_structure": "a calculated one from the Alexandria database"}, "ground_state": {"method": "r²SCAN+rVV10", "program": "dft", "energy_above_hull_meV_per_atom": 81, "band_gap_eV": 0.5, "magnetic_order": "none"}, "notes_on_the_results": {"notes": ["The gap with spin–orbit coupling is HSE06's, less the 0.03 eV that the coupling takes from the gap in r²SCAN on this structure.", "The remaining notes are on the crystal's structure and ground state.", "The crystal lies 81 meV per atom above another structure of this formula, one from our own calculations in space group P3m1."]}, "run_times": {"this_property": ["HSE06 single point with band energies (10 atoms, 60 k-points, bands at 4 k-points): 25 s on 16 vCPUs (Intel Xeon).", "r²SCAN single point, 2 runs (10 atoms): 12 s (48 k-points) and 28 s (162 k-points) on 4 vCPUs (Intel Xeon).", "r²SCAN single point with band energies (10 atoms, 108 k-points, bands at 138 k-points): 5 s on 16 vCPUs (AMD EPYC).", "r²SCAN single point with band energies (10 atoms, 108 k-points, bands at 15 k-points): 25 s on 4 vCPUs (Intel Xeon).", "r²SCAN+SOC single point with band energies (10 atoms, 60 k-points, with a search for the band edges over many further k-points): 19 s on 16 vCPUs (Intel Xeon).", "Together these used 17 vCPU-minutes.", "Of these, the runs added for a study of the band edges with spin–orbit coupling (methods run: r²SCAN, r²SCAN+SOC) used 11 vCPU-minutes.", "A calculation may also rest on runs that weren't added for it."]}}